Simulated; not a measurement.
{"formula": "Zn2TeS", "space_group": "Cm", "property": "point defect", "of": {"defect": "interstitial S"}, "method": {"name": "r²SCAN supercell at one k-point, searched from several starting structures in PBEsol, corrected for its size, and set against HSE06's band edges", "program": "VASP 6.6.1, with our DFT code for the band edges and the permittivity, and pydefect 0.10.1 for the correction"}, "notes": ["Charges from +2 to −2 were calculated, in a supercell of 48 atoms whose images lie 10.7 Å apart. There, at one mean-value k-point, away from Γ, VASP relaxed 17 defect structures with PBEsol, and then, with r²SCAN, the best at each charge that the defect held. A relaxation stops, often at its first step in the second functional, once it is predicted to gain under 4 meV more in the first or 8 meV in the second, and that gain is counted. One that runs out of steps may have up to 50 meV left. The size correction (after Kumagai and Oba) uses a static permittivity of 9.8 to 10.2 by axis.", "Only its likeliest places were calculated, so a lower one may have been missed. Only the nearest neighbours are listed, so longer bonds may be left out.", "The remaining notes are on the crystal's structure and ground state.", "The gap in r²SCAN is typically 20 to 30% too narrow, by our tests."], "caution": "Some of these results are doubtful; see the notes after them.", "structure": {"cell": {"a": 13.464, "b": 4.078, "c": 7.037, "beta": 100.39}, "sites": [["Zn", "2a", 0, 0, 0], ["Zn", "2a", 0.2278, 0, 0.748], ["Zn", "2a", 0.4718, 0, 0.4433], ["Zn", "2a", 0.7437, 0, 0.2031], ["Te", "2a", 0.4256, 0, 0.7915], ["Te", "2a", 0.6692, 0, 0.5256], ["S", "2a", 0.1784, 0, 0.0482], ["S", "2a", 0.921, 0, 0.275]], "relaxed_in": "r²SCAN", "starting_structure": "a calculated one from the Alexandria database"}, "values": {"host_band_gap_eV": 2.1, "stable_charges": [0, -2], "further_charges_may_be_stable": true, "transition_levels": [{"charges": "0/-2", "above_valence_band_eV": 1.85, "below_conduction_band_eV": 0.25}], "formation_energy_with_fermi_level_at_valence_band_top_eV": {"0": 2.48, "-2": 6.18}, "formation_energy_with_fermi_level_in_mid_gap_eV": 2.48, "growth_for_these_energies": {"favours_the_defect": "most", "chemical_potentials_from_elements_at_0_K_eV": {"S": -0.83}, "in_equilibrium_with": ["the phases into which the crystal would decompose, in its place", "elemental Te", "solid ZnS from the Materials Project", "solid ZnTe from the Materials Project"]}, "opposite_growth": {"chemical_potentials_from_elements_at_0_K_eV": {"S": -1.96}, "in_equilibrium_with": ["the phases into which the crystal would decompose, in its place", "elemental Zn", "solid ZnS from the Materials Project"], "adds_to_formation_energy_eV": 1.14}}, "ground_state": {"method": "r²SCAN", "program": "our DFT code", "energy_above_hull_meV_per_atom": 50, "magnetic_order": "none"}, "notes_on_the_results": {"notes": ["Aligned by the mean electrostatic potential, HSE06's valence-band top lies 0.29 eV below r²SCAN's, and its conduction-band bottom 0.19 eV above r²SCAN's, whose gap is 1.61 eV with the supercell's settings. These values leave out spin–orbit coupling, which narrows the ground state's gap by 0.10 eV. Unless it is said below, a deep level stays put while those edges move, so its depth changes by that edge's shift.", "The level (0/−2) takes more than one electron at once (negative U), and there the charge −1 lies 0.13 eV higher with its hole self-trapped (and its self-interaction taken out).", "At a charge of −2, it has 4 Zn at 2.26 to 2.31 Å. At a charge of 0, it has 2 Zn at 2.26 to 2.31 Å and 1 Te at 2.36 Å, and one Te atom has moved 1.0 Å away from it.", "These energies put the crystal 50 meV per atom above its competing phases of other formulas, so it is taken as level with them, which narrows the chemical potentials' range or fixes them. From its element at 0 K, whatever else that would form, it costs 0.83 eV less.", "The following capture's numbers are only for information, and aren't settled, since one of its two states is never stable. At a charge of −1 the defect can capture an electron from the conduction-band bottom, which frees 0.38 eV. The atoms then move, by 9.1 amu^½ Å in mass-weighted distance, and give 0.75 eV to phonons, which is more than that, so it gives off no light. Of that relaxation, 0.09 eV is the correction for the cell's size, mostly for the ions' polarisation beyond it. The motion and its forces are only those within the cell. By the forces that set off that motion, the phonons' mean energy is 20 meV, and so the Huang–Rhys factor is 38. The two states' parabolas cross 0.05 eV up, which is the classical barrier to capture without light. Any error in HSE06's gap passes into these energies. This capture is at the level (−1/−2), 1.72 eV above the valence-band top and 0.38 eV below the conduction-band bottom. That isn't among the levels above, since the state at a charge of −1 misses being stable by 0.13 eV where it comes nearest. In that state the hole traps itself. 41% of its orbital is on one Te, with 20% on one S nearby. The Te's 4 bonds to Zn, of 2.52 to 2.84 Å, change by between −0.06 and +0.93 Å. The Te moves 0.55 Å relative to those neighbours.", "At a charge of +1, r²SCAN's own state would be stable. It is left out, since this method can't put a further hole's energy on the same footing as the trapped first one's, so the defect may well turn positive. That near the conduction-band bottom, and at so high a charge, (0/−2) may not lie in the gap at all, given the error of the correction for the cell's size.", "These further numbers aren't settled. A state at a charge of +1 isn't counted, since this method can't put a further, loosely held hole on the same footing as the trapped first one. If it is counted, then by r²SCAN's own states, at +2, +1, 0, −1 and −2, without the trapped one, (+1/0) lies 0.27 eV above the valence-band top.", "With the Fermi level at the valence-band top, the formation energy is 4.46 eV at a charge of −1. By these runs that charge is never stable.", "No growth is in equilibrium with so unstable a crystal. Its own atoms' chemical potentials are on average 0.05 eV higher than those that are used, and one element's may be many times that, which would shift the formation energies, but not the levels."], "on_the_method": {"known_error": "This sort of defect wasn't checked systematically, but donors' levels deeper than 0.1 eV were 0.4 eV from measured ones on average, and anion vacancies' 0.6 eV; formation energies were 0.5 eV off for Schottky and Frenkel pairs, nearly all in halides, and a like calculation of neutral oxygen vacancies was 0.8 eV off."}}, "run_times": {"this_property": ["Our DFT code, r²SCAN single point (8 atoms, 60 k-points): 5 s on 4 vCPUs (Intel Xeon 6975P-C).", "Our DFT code, HSE06 single point with band energies (8 atoms, 64 k-points, bands at 1 k-point): 79 s on 16 vCPUs (AMD EPYC).", "Our DFT code, r²SCAN single point with band energies (8 atoms, 96 k-points, bands at 4 k-points): 18 s on 4 vCPUs (Intel Xeon Platinum 8488C).", "Our DFT code, r²SCAN DFPT Γ-point phonons, permittivity and Born charges with their ground state (8 atoms, 80 k-points, 640-point k-mesh for the density and further k-points of its own for the field's response): 95 s on 16 vCPUs (AMD EPYC).", "pydefect, finite-size charge corrections, 22 runs: 2 to 3 s each on 4 vCPUs, summing to 52 s.", "Its runs, timed or not, include those on the perfect crystal, and any on an element, but not those behind its hull of competing phases."]}}